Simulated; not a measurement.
{"material": "amorphous SiO₂/largely crystalline HfO₂ with an oxide layer of 50% Al and 50% Hg", "family": "dipole layers between amorphous silica and largely crystalline hafnia", "design": {"dopant": "Hg", "codopant": "Al", "share": 50}, "added_cations_1e14_per_cm2": {"Al": 3.63, "Hg": 3.63}, "method": "Learned potentials made this structure. NEP89 quenched the two films, and PET-MAD relaxed them, and then, with every mass set to 25 u, melted the middle of the stack at 5000 K, held it at 3200 K for 4.5 ps, cooled it to 1400 K in 9 ps and then to 100 K, and relaxed it. r²SCAN at 500 eV (PAW, Γ point, dipole correction) then relaxed it for up to 12 steps, towards 0.12 eV/Å. Atoms tagged 0 stayed where the potentials put them, and those tagged 2 moved as one body. The undoped stacks' and crystalline oxides' values were calculated beforehand in the DFT code, with the same PAW files. A threshold shift is the vacuum step of a blank, which is the same stack with a layer of HfO₂, less this stack's.", "check_against_measurements": "This method missed its check: for six elements, differences between mean shifts were 0.32 V off, where 0.25 was allowed and predicting no change gives 0.44. That supports a large change's direction, and not its size. The other quantities are unchecked. Measured with Al alone, in other stacks: +40 mV for each 10¹⁴/cm² (Suarez-Segovia et al., IEEE Electron Device Letters), and +0.12 V for 0.56 nm of its oxide (Zheng et al., IEEE Transactions on Electron Devices, 2022). No measured shift was compared for Hg.", "limits": "There is no silicon channel, gate metal or fixed charge, and the layer was put at the interface by hand. The potentials have no explicit long-range electrostatics. PET-MAD's energies favour large dipoles more than r²SCAN's do, so it probably exaggerates differences between layers. The slab's free faces can set its gap. The melt's height is fixed by an assumed volume for each oxide, which the added thickness mostly repeats.", "note": "This is one small glass. Its step scatters from glass to glass by 0.6 to 1.2 V, depending on the layer, so only the mean of many is a prediction. A state's shares are as the DFT code divides it among the atoms, and another division would give other shares.", "zero_of_the_shifts": "The blank only adds HfO₂ to HfO₂, which should shift nothing, yet its vacuum step lies 0.26 ± 0.05 V from that of the stack with no layer, for an unknown cause. So the zero of these shifts is unsure by about that much, and those from the blank were mostly more negative than the measured ones.", "threshold_shift_of_all_cells_V": {"mean": -0.323, "standard_error": 0.075, "cells": 103, "mean_from_the_stack_with_no_layer": -0.052}, "r2SCAN": {"vacuum_step_hafnia_less_silica_eV": -1.257, "slab_gap_eV": 2.938, "highest_filled_state_shares": {"Si": 0.0, "O": 0.9, "Hf": 0.01, "Hg": 0.07, "Al": 0.01}, "lowest_empty_state_shares": {"Si": 0.02, "O": 0.51, "Hf": 0.05, "Hg": 0.41, "Al": 0.02}, "threshold_shift_V": -0.283, "largest_force_left_eV_per_angstrom": 0.069, "dopants": {"Al": {"effective_coordination_number": 3.93, "oxygen_bond_angstrom": 1.788, "share_of_its_oxygens_on_Si": 0.33, "share_of_its_oxygens_on_Hf": 0.67}, "Hg": {"effective_coordination_number": 2.93, "oxygen_bond_angstrom": 2.142, "share_of_its_oxygens_on_Si": 0.25, "share_of_its_oxygens_on_Hf": 0.67}}, "Si_O_Si_bridges": 44, "oxygens_on_one_Si": 8, "O_O_bonds": 0}, "structure_from_the_learned_potentials": {"cell_angstrom": [10.5, 10.5, 29.0], "elements": "Si O Si O O O O Si Si Si O Si Si O O O O O Si O O O Si Si O O Si O O Si Si O Si O O O O O Si O O Si O O O O O Si Si O O O O Si Si O O O O O O Si Si O O O O Si O Si O O O Hf Hf O Hf Hf O Hf Hf O O O O O O O O O Hf Hf Hf O O O O O O O Hf Hf Hf Hf O O O O Hf O O O Hf O O Hf O O O O O Hf O O O O O Hf O O O O Hf O Hf Hf Hf Hf O O O O O Hf Hg Hg O O O Hg O O O Al Al Hg O Al O O Al O", "tags": "111110010000110110011101010101100001001110000101001011000001110010111011222111211211211111222111121211121212111112122212112122121112111112111221111111111111111111", "positions_angstrom": [[6.316, 6.931, 9.588], [0.642, 10.497, 12.1], [1.756, 4.308, 10.672], [3.464, 1.305, 12.27], [7.247, 0.355, 9.941], [4.228, 0.771, 6.031], [3.615, 0.023, 8.386], [10.494, 6.709, 10.208], [8.544, 1.323, 6.147], [1.654, 8.799, 6.652], [7.317, 7.693, 6.129], [6.32, 3.353, 6.184], [7.974, 6.048, 11.657], [7.291, 3.158, 10.041], [10.498, 6.438, 8.573], [8.122, 6.932, 13.014], [8.921, 6.694, 10.543], [3.289, 8.769, 6.482], [4.272, 9.977, 7.001], [6.685, 8.445, 9.92], [9.205, 2.003, 11.643], [10.269, 8.629, 13.632], [1.027, 1.058, 5.863], [5.864, 3.038, 9.232], [3.034, 5.487, 8.048], [4.715, 2.147, 9.962], [7.544, 6.204, 6.771], [0.605, 8.004, 11.028], [8.376, 9.32, 8.012], [3.813, 1.006, 10.705], [7.881, 2.961, 11.558], [3.107, 3.1, 7.158], [0.102, 6.146, 6.993], [7.594, 2.522, 5.599], [7.888, 10.376, 5.732], [6.697, 2.498, 12.487], [9.104, 5.886, 6.464], [1.35, 9.315, 8.193], [2.806, 2.636, 12.999], [9.869, 0.22, 9.826], [0.6, 5.401, 10.936], [2.081, 4.222, 7.693], [1.308, 1.248, 7.468], [0.946, 4.78, 6.685], [2.177, 1.953, 5.085], [1.736, 3.251, 11.889], [8.712, 1.345, 7.792], [6.383, 9.741, 10.828], [7.343, 9.203, 6.732], [6.665, 4.953, 6.191], [6.532, 6.053, 10.957], [1.139, 9.95, 5.604], [4.805, 10.202, 10.765], [4.005, 5.519, 9.325], [8.544, 0.18, 8.916], [5.803, 9.532, 7.123], [6.145, 2.661, 7.662], [0.892, 7.412, 6.343], [7.179, 6.339, 8.35], [8.413, 4.509, 12.14], [1.517, 3.71, 9.157], [9.719, 0.453, 11.442], [2.012, 0.276, 8.58], [4.918, 3.121, 5.347], [3.162, 5.142, 10.645], [10.025, 1.533, 5.503], [2.27, 0.856, 10.078], [0.902, 8.884, 12.421], [5.232, 4.508, 9.135], [3.613, 2.255, 5.857], [4.71, 6.967, 9.351], [6.412, 9.193, 12.417], [2.03, 9.586, 22.067], [9.036, 7.915, 23.197], [0.297, 5.478, 21.588], [0.188, 6.104, 19.627], [9.048, 2.61, 20.983], [9.285, 2.692, 17.041], [9.046, 4.489, 22.094], [5.443, 2.352, 16.896], [5.578, 7.852, 19.49], [7.287, 6.67, 23.325], [7.311, 6.13, 15.775], [7.339, 1.087, 20.779], [5.534, 1.523, 22.771], [6.178, 9.646, 17.679], [5.756, 7.002, 17.686], [0.82, 3.652, 17.214], [2.119, 2.312, 14.46], [3.873, 5.827, 15.289], [3.777, 0.188, 22.604], [7.278, 0.187, 22.615], [5.534, 7.924, 23.19], [3.894, 8.907, 19.528], [5.452, 1.503, 18.992], [2.006, 1.642, 18.878], [3.641, 3.457, 16.903], [3.789, 9.11, 23.907], [0.303, 8.776, 19.851], [9.037, 1.519, 22.787], [0.338, 0.189, 18.873], [3.606, 0.31, 18.779], [7.376, 0.425, 18.788], [3.797, 5.482, 21.587], [3.755, 6.323, 19.65], [2.036, 1.523, 22.769], [7.304, 6.279, 19.704], [2.025, 7.016, 21.39], [8.544, 5.139, 14.409], [3.704, 1.017, 20.774], [7.218, 8.961, 19.946], [5.638, 7.886, 14.898], [2.057, 2.567, 20.968], [5.547, 4.496, 22.084], [0.205, 1.044, 16.693], [0.276, 0.185, 22.614], [5.527, 7.015, 21.384], [3.786, 6.668, 23.328], [10.381, 5.71, 14.618], [0.282, 9.105, 23.915], [3.748, 0.946, 16.879], [6.956, 8.349, 16.344], [7.276, 9.108, 23.915], [9.159, 4.629, 17.851], [2.046, 4.493, 22.086], [0.287, 6.664, 23.334], [7.289, 3.583, 20.513], [7.302, 5.48, 21.587], [0.32, 3.554, 20.546], [5.629, 2.358, 15.03], [1.945, 9.597, 18.224], [5.536, 9.588, 22.055], [7.366, 5.57, 17.801], [9.062, 9.846, 18.387], [2.178, 2.268, 16.475], [8.945, 7.988, 19.508], [5.544, 2.573, 20.949], [2.033, 7.918, 23.195], [6.13, 4.099, 17.619], [9.231, 1.86, 19.007], [0.342, 0.971, 20.778], [9.04, 7.012, 21.389], [9.03, 9.582, 22.069], [1.995, 7.71, 19.304], [4.36, 8.844, 13.03], [10.366, 10.042, 15.211], [8.75, 3.415, 15.285], [3.801, 3.558, 20.514], [6.341, 4.924, 13.866], [1.885, 5.812, 14.822], [2.328, 8.544, 13.078], [8.064, 9.225, 14.956], [8.642, 9.906, 11.996], [5.633, 3.319, 13.603], [8.16, 8.771, 13.246], [3.81, 5.486, 17.586], [3.998, 3.68, 13.143], [0.387, 5.21, 18.057], [8.452, 7.442, 17.643], [1.591, 6.513, 17.675], [5.553, 6.133, 14.866], [7.483, 1.66, 17.155]]}, "structure_after_r2SCAN": {"cell_angstrom": [10.5, 10.5, 29.0], "elements": "Si O Si O O O O Si Si Si O Si Si O O O O O Si O O O Si Si O O Si O O Si Si O Si O O O O O Si O O Si O O O O O Si Si O O O O Si Si O O O O O O Si Si O O O O Si O Si O O O Hf Hf O Hf Hf O Hf Hf O O O O O O O O O Hf Hf Hf O O O O O O O Hf Hf Hf Hf O O O O Hf O O O Hf O O Hf O O O O O Hf O O O O O Hf O O O O Hf O Hf Hf Hf Hf O O O O O Hf Hg Hg O O O Hg O O O Al Al Hg O Al O O Al O", "tags": "111110010000110110011101010101100001001110000101001011000001110010111011222111211211211111222111121211121212111112122212112122121112111112111221111111111111111111", "positions_angstrom": [[6.293, 6.932, 9.566], [0.647, 10.47, 12.082], [1.725, 4.289, 10.655], [3.466, 1.252, 12.225], [7.243, 0.354, 9.928], [4.228, 0.771, 6.031], [3.615, 0.023, 8.386], [10.486, 6.691, 10.192], [8.544, 1.323, 6.147], [1.654, 8.799, 6.652], [7.317, 7.693, 6.129], [6.32, 3.353, 6.184], [7.948, 6.009, 11.608], [7.311, 3.16, 9.969], [10.498, 6.438, 8.573], [8.061, 6.862, 12.977], [8.915, 6.682, 10.532], [3.289, 8.769, 6.482], [4.272, 9.977, 7.001], [6.681, 8.442, 9.88], [9.208, 1.986, 11.607], [10.258, 8.492, 13.512], [1.027, 1.058, 5.863], [5.858, 3.042, 9.218], [3.034, 5.487, 8.048], [4.718, 2.14, 9.945], [7.544, 6.204, 6.771], [0.618, 8.003, 10.941], [8.376, 9.32, 8.012], [3.814, 0.986, 10.659], [7.87, 2.912, 11.484], [3.107, 3.1, 7.158], [0.102, 6.146, 6.993], [7.594, 2.522, 5.599], [7.888, 10.376, 5.732], [6.655, 2.408, 12.347], [9.104, 5.886, 6.464], [1.35, 9.315, 8.193], [2.729, 2.547, 12.934], [9.871, 0.201, 9.819], [0.576, 5.384, 10.937], [2.081, 4.222, 7.693], [1.308, 1.248, 7.468], [0.946, 4.78, 6.685], [2.177, 1.953, 5.085], [1.681, 3.187, 11.825], [8.712, 1.345, 7.792], [6.361, 9.734, 10.783], [7.343, 9.203, 6.732], [6.665, 4.953, 6.191], [6.506, 6.042, 10.922], [1.139, 9.95, 5.604], [4.788, 10.176, 10.7], [3.988, 5.516, 9.335], [8.544, 0.18, 8.916], [5.803, 9.532, 7.123], [6.145, 2.661, 7.662], [0.892, 7.412, 6.343], [7.179, 6.339, 8.35], [8.38, 4.458, 12.066], [1.498, 3.706, 9.139], [9.723, 0.436, 11.434], [2.012, 0.276, 8.58], [4.918, 3.121, 5.347], [3.131, 5.126, 10.643], [10.025, 1.533, 5.503], [2.26, 0.863, 10.065], [0.903, 8.848, 12.346], [5.214, 4.507, 9.143], [3.613, 2.255, 5.857], [4.684, 6.968, 9.354], [6.404, 9.18, 12.359], [1.86, 9.311, 21.838], [8.866, 7.639, 22.969], [0.127, 5.203, 21.36], [0.02, 5.849, 19.403], [8.877, 2.345, 20.77], [9.118, 2.476, 16.83], [8.876, 4.213, 21.866], [5.319, 2.065, 16.649], [5.421, 7.604, 19.283], [7.117, 6.394, 23.097], [7.183, 5.96, 15.607], [7.173, 0.83, 20.565], [5.364, 1.247, 22.543], [6.004, 9.436, 17.47], [5.617, 6.78, 17.476], [0.678, 3.444, 17.043], [1.986, 2.148, 14.335], [3.769, 5.737, 15.17], [3.607, -0.088, 22.376], [7.108, -0.089, 22.387], [5.364, 7.648, 22.962], [3.73, 8.649, 19.316], [5.299, 1.264, 18.776], [1.866, 1.396, 18.651], [3.535, 3.217, 16.696], [3.619, 8.834, 23.679], [0.15, 8.535, 19.636], [8.867, 1.243, 22.559], [0.179, -0.053, 18.652], [3.469, 0.047, 18.555], [7.226, 0.189, 18.576], [3.627, 5.206, 21.359], [3.587, 6.071, 19.426], [1.866, 1.247, 22.541], [7.123, 6.023, 19.493], [1.855, 6.74, 21.162], [8.459, 4.98, 14.29], [3.542, 0.746, 20.548], [7.051, 8.719, 19.729], [5.586, 7.724, 14.687], [1.887, 2.3, 20.745], [5.377, 4.22, 21.856], [0.063, 0.853, 16.531], [0.106, -0.091, 22.386], [5.357, 6.74, 21.156], [3.616, 6.392, 23.1], [10.3, 5.513, 14.526], [0.112, 8.829, 23.687], [3.6, 0.702, 16.663], [6.874, 8.151, 16.17], [7.106, 8.832, 23.687], [8.997, 4.409, 17.61], [1.876, 4.217, 21.857], [0.117, 6.388, 23.106], [7.117, 3.322, 20.28], [7.132, 5.204, 21.358], [0.152, 3.286, 20.332], [5.494, 2.078, 14.785], [1.789, 9.355, 17.999], [5.365, 9.312, 21.827], [7.189, 5.335, 17.597], [8.905, 9.605, 18.175], [2.033, 2.052, 16.341], [8.791, 7.749, 19.31], [5.376, 2.304, 20.729], [1.863, 7.643, 22.967], [6.041, 3.818, 17.317], [9.058, 1.622, 18.796], [0.178, 0.713, 20.554], [8.869, 6.736, 21.161], [8.86, 9.307, 21.841], [1.835, 7.473, 19.078], [4.35, 8.815, 12.988], [10.332, 9.865, 15.076], [8.616, 3.207, 15.071], [3.633, 3.294, 20.285], [6.251, 4.766, 13.709], [1.797, 5.669, 14.696], [2.33, 8.522, 12.99], [8.025, 9.085, 14.873], [8.652, 9.894, 11.996], [5.544, 3.167, 13.455], [8.107, 8.702, 13.159], [3.652, 5.198, 17.431], [3.897, 3.612, 13.11], [0.213, 5.005, 17.82], [8.332, 7.196, 17.459], [1.421, 6.304, 17.455], [5.44, 5.974, 14.684], [7.352, 1.387, 16.92]]}, "run_times": ["melt and quench of 2 cells with the learned potential PET-MAD, 64 runs (162 atoms): 2,296 to 6,358 s each on 4 vCPUs (AMD EPYC, Intel Xeon).", "r²SCAN relaxation, 126 runs (162 atoms): 115 to 1,462 s each on 16 vCPUs (AMD EPYC, Intel Xeon).", "HSE06 single point, 4 runs (162 atoms): 617 to 666 s each on 16 vCPUs (AMD EPYC)."]}